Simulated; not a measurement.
{"formula": "ZrCu4ZnAl2", "space_group": "R-3m", "property": "electric field gradients and quadrupole couplings", "method": {"name": "r²SCAN", "program": "dft", "known_error": "In our tests on 74 crystals, 83 quadrupole couplings of various elements lay typically 10% from the measured ones, and within 25% four times in five, though small ones can be far off."}, "notes": ["The gradients are for atoms at rest. Vzz is the tensor's principal value of largest size. A coupling is the size of eQVzz/h, for the isotope's tabulated quadrupole moment Q (Stone, IAEA, INDC(NDS)-0833, 2021). A site's number counts its element's sites in the structure's order."], "caution": "Some of these results are doubtful; see the notes after them.", "values": {"sites": {"Zr": {"Vzz_1e21_V_per_m2": -4.69, "asymmetry": 0.0, "isotope": "91Zr", "quadrupole_coupling_size_MHz": 20.0, "highest_NQR_line_MHz": 5.99}, "Cu1": {"Vzz_1e21_V_per_m2": -1.64, "asymmetry": 0.0, "Vzz_axis": "along c (towards a neighbouring Al)", "isotope": "63Cu", "quadrupole_coupling_size_MHz": 8.74, "highest_NQR_line_MHz": 4.37}, "Cu2": {"Vzz_1e21_V_per_m2": 1.71, "asymmetry": 0.0, "Vzz_axis": "along c (towards a neighbouring Zn)", "isotope": "63Cu", "quadrupole_coupling_size_MHz": 9.08, "highest_NQR_line_MHz": 4.54}, "Zn": {"Vzz_1e21_V_per_m2": 0.8, "asymmetry": 0.0, "isotope": "67Zn", "quadrupole_coupling_size_MHz": 2.36, "highest_NQR_line_MHz": 0.708}, "Al": {"Vzz_1e21_V_per_m2": 1.53, "asymmetry": 0.0, "isotope": "27Al", "quadrupole_coupling_size_MHz": 5.43, "highest_NQR_line_MHz": 1.63}}}, "structure": {"cell": {"a": 4.134, "c": 22.791}, "sites": [["Zr", "3a", 0, 0, 0], ["Cu", "6c", 0, 0, 0.1287], ["Cu", "6c", 0, 0, 0.3932], ["Zn", "3b", 0, 0, 0.5], ["Al", "6c", 0, 0, 0.248]], "relaxed_in": "r²SCAN", "starting_structure": "a calculated one from the Alexandria database"}, "ground_state": {"method": "r²SCAN", "program": "dft", "energy_above_hull_meV_per_atom": 73, "magnetic_order": "none"}, "notes_on_the_results": {"notes": ["By Löwdin's projections, Cu1's d orbitals hold 9.75 electrons, and dxy + dx²−y² − (dxz + dyz)/2 − dz² is +0.01, with z along the axis of Vzz; Cu2's d orbitals hold 9.70 electrons, and dxy + dx²−y² − (dxz + dyz)/2 − dz² is −0.04, with z along the axis of Vzz. These counts move charge from anions to cations, so they compare only between sites with like neighbours, and to about 0.03 electron. A positive imbalance makes Vzz more positive, but uneven p orbitals, which aren't counted, often outweigh it.", "At Zr, Zn and Al, a coarser mesh of k-points may change the gradient by up to a quarter, or by 0.04 × 10²¹ V/m² where it is small."]}, "run_times": {"this_property": ["r²SCAN single point with electric field gradients, 2 runs (8 atoms): 7 s (2,025 k-points) and 38 s (4,000 k-points) on 16 vCPUs.", "r²SCAN single point (8 atoms, 864 k-points): 51 s on 4 vCPUs (Intel Xeon).", "Together these used 15 vCPU-minutes."]}}